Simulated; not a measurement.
{"formula": "Sr2EuTe3", "space_group": "P-3m1", "property": "refractive index and optical absorption", "method": {"name": "r²SCAN+rVV10 by independent particles, moved to HSE06's gap, without excitons, local fields, phonons or spin–orbit coupling", "program": "dft", "known_error": "In our test on PbTe, whose gap spin–orbit coupling nearly closes, this method falsely made it a solar cell of 28% efficiency."}, "notes": ["Spin–orbit coupling, which is left out, may change the gap and this spectrum.", "The onsets share the error of HSE06's gap. In our tests on three rock-salt chalcogenides of divalent europium, HSE06's gap was 1 to 1.5 eV narrower than the measured one, and we have no test on its other compounds.", "The remaining notes are on the crystal's structure and ground state.", "r²SCAN can make the volume of a compound of divalent Eu 5% too small.", "r²SCAN puts europium's filled 4f states too high, so the real gap may be much wider than r²SCAN's.", "r²SCAN+rVV10 can choose the wrong magnetic order, or give one to a crystal that really has none."], "caution": "Some of these results are doubtful; see the notes after them.", "structure": {"cell": {"a": 4.68, "c": 11.474}, "sites": [["Sr", "2d", "1/3", "2/3", 0.3315], ["Eu", "1a", 0, 0, 0], ["Te", "1b", 0, 0, 0.5], ["Te", "2d", "1/3", "2/3", 0.8376]], "relaxed_in": "r²SCAN+rVV10", "starting_structure": "a calculated one from the Open Quantum Materials Database"}, "values": {"refractive_index_at_long_wavelengths": 2.33, "electronic_permittivity": 5.45, "refractive_index_at_589_nm": 2.4, "refractive_index_at_589_nm_by_polarisation": {"across c": 2.4, "along c": 2.43}, "birefringence_at_long_wavelengths": 0.055, "birefringence_at_589_nm": 0.031, "abbe_number": null, "onset_of_direct_absorption_at_1_per_μm_eV": 1.87, "onset_above_band_gap_eV": 0.27, "onset_of_direct_absorption_at_10_per_μm_eV": 1.94, "direct_absorption_at_589_nm_per_μm": 11, "efficiency_of_an_ideal_solar_cell_0.5_μm_thick_by_direct_absorption_percent": 21.1}, "ground_state": {"method": "r²SCAN+rVV10", "program": "dft", "energy_above_hull_meV_per_atom": 5, "magnetic_order": "ferromagnetic", "kind_of_order_is_decided_in_this_method": false}, "notes_on_the_results": {"notes": ["Spin–orbit coupling takes much of r²SCAN+rVV10's gap, so this spectrum, which lacks it, may be far from the real one.", "Every transition is moved up by 1.71 eV, which makes the least direct gap 1.87 eV, as in HSE06. The band gap in HSE06 is 1.59 eV, and without phonons nothing is absorbed between the two.", "The transition across r²SCAN+rVV10's least direct gap, at M, is weak: its Kane energy 2|p|²/m is 0.13 eV, as a mean over polarisations (0.19 across c and 0.00 along c). The first transition at that point whose mean Kane energy is 1 eV or more lies 2.47 eV higher. But absorption is strong just above that gap, so the transition across the least direct gap doesn't describe the edge.", "The polarisations' onsets lie close together: their spread, from where one reaches 1 per μm to where all do, is 0.03 eV.", "Up to 9 eV, the mean ε₂, smoothed by 0.1 eV, has peaks of 2.5 at 2.0 eV and 9.5 at 7.3 eV.", "Light of 589 nm lies above the direct gap, so the index there is the real part of a complex one, which we haven't tested and which can change fast with the wavelength. The mean index doesn't rise from 656 nm to 486, where it is 2.95 and 2.22, so it has no Abbe number.", "Sunlight (AM1.5G) offers 25.7 mA/cm² above the band gap of 1.59 eV, of which a film 500 nm thick on a mirror, with no reflection at its front, absorbs 17.8 by direct transitions. With only the radiative loss of a perfect absorber with that gap, a film's efficiency would be 21.1%. That is as uncertain as the absorption near the edge.", "The shift exceeds the gap that it corrects, so the strength of the absorption near the edge is uncertain. Where that absorption is strong, the index is uncertain too, even at long wavelengths. In a magnet one shift for all transitions is crude, and those within an ion's own shell, which colour many such crystals, are missing. If p, d or f levels of Te form a band edge, spin–orbit coupling mixes them, which can brighten a weak or forbidden transition, though not one that parity forbids. r²SCAN+rVV10 misplaces the f levels of Eu, so the transitions from or to them are unreliable.", "The remaining notes are on the crystal's structure and ground state.", "The magnetic order is undecided, since the lowest states are too close to rank with confidence."]}, "run_times": {"this_property": ["HSE06 single point with band energies (6 atoms, 50 k-points, bands at 5 k-points, spin-polarised): 62 s on 16 vCPUs (Intel Xeon).", "r²SCAN+rVV10 single point with independent-particle optics (6 atoms, 576 k-points, 106 bands, k·p interpolation between the k-points, spin-polarised): 51 s on 16 vCPUs (Intel Xeon).", "r²SCAN+rVV10 single point with independent-particle optics (6 atoms, 576 k-points, 1 k-point for the optics, 31 empty bands, spin-polarised): 45 s on 16 vCPUs (Intel Xeon).", "Together these used 42 vCPU-minutes."]}}